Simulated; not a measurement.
{"formula": "Sr2BiFeO5", "space_group": "Cmc2_1", "property": "effective masses", "method": {"name": "r²SCAN+U without spin–orbit coupling or phonons, as the bare bands' conductivity masses, averaged over each edge's carriers at 300 K", "program": "The DFT code and BoltzTraP2 26.3.1"}, "notes": ["A carrier's mass is the harmonic mean over directions.", "The distance to the next band is the least at one k-point, among the states within 0.1 eV of the edge.", "Spin–orbit coupling on its heavy atoms can change the masses markedly.", "The moments are held in their order, which a real crystal may have lost at 300 K. Another order, even of nearly the same energy, can halve or double a heavy mass.", "Values are capped at 50 mₑ. A heavier mass is only rough, and the interpolation's noise can make it far too light.", "These masses can depend strongly on the U, and with the same U two codes differed by a quarter in one of our tests. Real carriers in such a crystal may hop as small polarons, which are left out.", "The remaining notes are on the crystal's structure and ground state.", "In our tests on oxides, the gap in r²SCAN with a U missed measured ones by 0.5 eV on average, and was about as often too wide as too narrow.", "r²SCAN+U can choose the wrong magnetic order, or give one to a crystal that really has none."], "caution": "Some of these results are doubtful; see the notes after them.", "values": {"electron_mass_mₑ": 27, "electron_masses_by_direction_mₑ": {"along b": 21, "along a": 30, "along c": 34}, "electron_density_of_states_mass_mₑ": 11, "effective_density_of_conduction_states_at_300_K_per_cm3": 9.4e+20, "distance_to_the_next_conduction_band_of_its_spin_eV": 0.0, "hole_mass_mₑ": 5.3, "hole_masses_by_direction_mₑ": {"along c": 3.0, "along a": 4.7, "along b": "over 50"}, "hole_density_of_states_mass_mₑ": 12, "effective_density_of_valence_states_at_300_K_per_cm3": 1e+21, "distance_to_the_next_valence_band_of_its_spin_eV": 0.0}, "structure": {"cell": {"a": 3.505, "b": 13.879, "c": 11.608}, "sites": [["Sr", "4a", 0, 0.0863, 0], ["Sr", "4a", 0, 0.1598, 0.3062], ["Bi", "4a", 0, 0.1955, 0.5839], ["Fe", "4a", 0, 0.4617, 0.243], ["O", "4a", 0, 0.0051, 0.6862], ["O", "4a", 0, 0.2621, 0.9541], ["O", "4a", 0, 0.3266, 0.2209], ["O", "4a", 0, 0.3377, 0.6413], ["O", "4a", 0, 0.4918, 0.8919]], "relaxed_in": "r²SCAN+U (U = 2.5 eV on Fe)", "starting_structure": "a calculated one from the Alexandria database"}, "ground_state": {"method": "r²SCAN+U", "program": "dft", "energy_above_hull_meV_per_atom": 78, "magnetic_order": "antiferromagnetic"}, "notes_on_the_results": {"notes": ["Holes: 2.97 mₑ along c, 4.68 along a and 58 along b, with a harmonic mean of 5.29. Their density-of-states mass, with all bands and valleys, is 11.8 mₑ. At the edge's own wavevector, the next band of its spin lies 0.04 eV lower. Among the states within 0.1 eV of the edge, that vertical distance falls to zero.", "The magnetic cell is twice as large as the crystal's primitive cell. That folds the bands, so the next band can be the same one, brought from another wavevector."], "on_the_method": {"known_error": "We have no test on magnets or on bands as narrow as its electrons' and holes', whose masses depend strongly on the functional and the U, and whose real carriers often hop as small polarons."}}, "run_times": {"this_property": ["r²SCAN+U single point with band energies, 9 runs (36 atoms, 90 k-points, spin-polarised): from 53 s (bands at 1 k-point) to 6.5 min (bands at 258 k-points) on 16 vCPUs (AMD EPYC), summing to 40 min.", "BoltzTraP2, band interpolation and Boltzmann transport (36 atoms, 26 bands, 758 irreducible k-points): 20 s on 4 vCPUs (AMD EPYC).", "Together these used 11 vCPU-hours."]}}